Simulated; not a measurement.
{"formula": "WTe2", "space_group": "P-6m2", "property": "Seebeck coefficient against doping and temperature", "of": {"carriers": "electrons"}, "method": {"name": "Boltzmann equation at a constant relaxation time, on r²SCAN's bands with spin–orbit coupling and without rVV10", "program": "The DFT code and BoltzTraP2 26.3.1", "known_error": "In our tests on 18 doped crystals with gaps under 1 eV in r²SCAN, it missed 76 measured coefficients by 24 μV/K in the median, and nine in ten by under 100. Our checks add no k-points between the lines that a note describes, so a value can occasionally be off by several times what they show, above all where many bands cross near an edge, as in a supercell."}, "notes": ["Each mass is that of one parabolic band with as many electrons and the same conductivity or Seebeck coefficient. Those are of the electrons alone, and count the undoped crystal's own among them.", "The values without an axis are for grains of all orientations side by side.", "While one sign of carrier conducts, the coefficient depends on how the relaxation time changes with energy, and not on its length. The second set of values has scattering in proportion to the density of states, which in doped crystals missed measurements by more, nearly always falling short, and sometimes had the wrong sign.", "The highest power factor is sought among the dopings of 10¹⁷ to 10²¹ per cm³ that give the coefficient the carriers' own sign, and leave the Fermi level within 0.5 eV of the gap.", "Doping only moves the Fermi level in the static crystal's bands, which is crude at 10²¹ per cm³. Phonon drag and polarons are left out, and whether the crystal can be so doped or so heated isn't calculated.", "The remaining notes are on the crystal's structure and ground state.", "Without spin–orbit coupling, a narrow gap in r²SCAN+rVV10 of a compound of Sb, Te, Hg or Tl can be too wide as well as too narrow.", "With spin–orbit coupling a gap in r²SCAN+rVV10 is usually too narrow, so it needn't be nearer the real one than the gap without."], "caution": "Some of these results are doubtful; see the notes after them.", "values": {"net_doping_per_cm3": [1e+18, 1e+19, 1e+20, 1e+21], "seebeck_coefficient_microvolt_per_K": {"300 K": [-580, -383, -197, -62], "600 K": [-670, -478, -284, -110], "900 K": [-236, -499, -331, -146]}, "seebeck_coefficient_with_scattering_by_density_of_states_microvolt_per_K": {"300 K": [-523, -326, -140, -32], "600 K": [-588, -415, -222, -62], "900 K": [149, -374, -271, -92]}, "seebeck_coefficient_by_axis_microvolt_per_K": {"a": {"300 K": [-581, -384, -199, -61], "600 K": [-669, -478, -283, -108], "900 K": [-217, -495, -330, -144]}, "c": {"300 K": [-573, -374, -178, null], "600 K": [-676, -479, -286, null], "900 K": [null, null, null, null]}}, "conductivity_over_relaxation_time_1e18_per_ohm_m_s": {"300 K": [0.048, 0.48, 4.8, 41], "600 K": [0.044, 0.43, 4.3, 37], "900 K": [0.12, 0.39, 3.7, 32]}, "conductivity_over_relaxation_time_by_axis_1e18_per_ohm_m_s": {"a": {"300 K": [0.067, 0.67, 6.6, 57], "600 K": [0.061, 0.6, 5.9, 51], "900 K": [0.17, 0.54, 5.1, 44]}, "c": {"300 K": [0.012, 0.12, 1.1, null], "600 K": [0.0098, 0.097, 0.95, null], "900 K": [null, null, null, null]}}, "undoped_seebeck_coefficient_microvolt_per_K": {"600 K": -58, "900 K": -74}, "undoped_seebeck_coefficient_with_scattering_by_density_of_states_microvolt_per_K": {"600 K": 431, "900 K": 259}, "undoped_seebeck_coefficient_by_axis_microvolt_per_K": {"a": {"600 K": -27, "900 K": -52}, "c": {"600 K": -816, "900 K": null}}, "undoped_conductivity_over_relaxation_time_1e18_per_ohm_m_s": {"600 K": 0.0052, "900 K": 0.11}, "undoped_conductivity_over_relaxation_time_by_axis_1e18_per_ohm_m_s": {"a": {"600 K": 0.0075, "900 K": 0.16}, "c": {"600 K": 0.00062, "900 K": null}}, "undoped_carriers_of_each_sign_per_cm3": {"600 K": 6e+16, "900 K": 1.6e+18}, "fermi_level_above_the_conduction_band_bottom_eV": {"300 K": [-0.11, -0.05, 0.02, 0.16], "600 K": [-0.28, -0.16, -0.03, 0.14], "900 K": [-0.41, -0.29, -0.11, 0.11]}, "conductivity_mass_in_electron_masses": {"300 K": [0.58, 0.58, 0.59, 0.69], "600 K": [0.65, 0.65, 0.66, 0.76], "900 K": [0.76, 0.76, 0.77, 0.88]}, "seebeck_mass_in_electron_masses": {"300 K": [2.0, 2.0, 2.0, 2.1], "600 K": [2.1, 2.1, 2.1, 2.0], "900 K": [2.0, 2.0, 2.0, 2.0]}, "highest_power_factor_over_relaxation_time_1e10_W_per_m_K2_s": {"300 K": 21, "600 K": 50, "900 K": 70}, "doping_at_that_power_factor_per_cm3": {"300 K": 3e+20, "600 K": 5e+20, "900 K": 7e+20}, "seebeck_coefficient_at_that_power_factor_microvolt_per_K": {"300 K": -126, "600 K": -158, "900 K": -172}, "gap_of_these_bands_eV": 0.77}, "structure": {"cell": {"a": 3.543, "c": 28.902}, "sites": [["W", "1a", 0, 0, 0], ["W", "1d", "1/3", "2/3", 0.5], ["W", "2g", 0, 0, 0.2526], ["Te", "2g", 0, 0, 0.4378], ["Te", "2h", "1/3", "2/3", 0.0622], ["Te", "2i", "2/3", "1/3", 0.1904], ["Te", "2i", "2/3", "1/3", 0.3148]], "relaxed_in": "r²SCAN+rVV10", "starting_structure": "a calculated one from the Open Quantum Materials Database"}, "ground_state": {"method": "r²SCAN+rVV10", "program": "dft", "energy_above_hull_meV_per_atom": 40, "magnetic_order": "none"}, "notes_on_the_results": {"notes": ["The undoped crystal's own electrons and holes change the coefficient by 10 μV/K or more up to 10¹⁹ per cm³ at 900 K, and the second set's often at heavier doping and lower temperature too. Those values hang on the gap, and on giving electrons and holes the same relaxation time. r²SCAN usually makes a gap too narrow.", "The bands have a gap of 0.77 eV, against a gap of 1.09 eV without spin–orbit coupling.", "The sums count the calculated bands' states within 1.2 eV of the band edges, with BoltzTraP2's limit on the Fermi function's argument (fd._FD_XMAX) set to 60. For the second set, our script finds the mean squared velocity at each energy in bins of 0.005 meV, on up to eight randomly shifted k-meshes.", "BoltzTraP2 interpolated the bands from 252 k-points that symmetry leaves distinct, and misses further points near the edges by about 2 meV. The crystal's lattice planes lie up to 28.9 Å apart, so each k-point near a band edge was put on a line of 16 across the zone, at right angles to those planes. As a check, the sums were repeated with lines of half as many, and with a Fourier series that is smoother from one line to the next, each time with other random shifts. That changes the given tables of Seebeck coefficients and conductivities by 5% or less, with a coefficient's size taken as at least 86 μV/K and at most 500. Any that it changes by over 5%, or doesn't give, is null, as is an axis's coefficient wherever its conductivity is. So is any mass or power factor that rests on one, or itself changes by over 10%, or whose best doping isn't settled.", "The undoped values hang on the gap, and the coefficient above all on the assumption that electrons and holes have the same relaxation time. At 600 and 900 K the two sets disagree even in its sign, so the bands alone don't settle it. At 600 K they hold only for a perfect crystal, since a real one's defects can outnumber so few carriers. At 300 K so few carriers cross the gap that they aren't given.", "The remaining notes are on the crystal's structure and ground state.", "The crystal lies 40 meV per atom above another structure of this formula, one from the Materials Project in space group Pmn2_1."]}, "run_times": {"this_property": ["r²SCAN single point, 2 runs (12 atoms): 11 s (49 k-points) and 27 s (242 k-points) on 4 vCPUs (Intel Xeon).", "r²SCAN single point with band energies, 2 runs (12 atoms, 49 k-points): 13 s (bands at 6 k-points) and 43 s (bands at 39 k-points) on 4 vCPUs (Intel Xeon).", "r²SCAN+SOC single point with band energies, 2 runs (12 atoms, 49 k-points): 22 s (bands at 32 k-points) and 76 s (bands at 72 k-points) on 16 vCPUs.", "r²SCAN+SOC single point with band energies (12 atoms, 49 k-points, bands at 186 k-points): 6.8 min on 16 vCPUs (Intel Xeon).", "BoltzTraP2, band interpolation and Boltzmann transport, 3 runs (12 atoms, 34 bands): from 59 s (140 irreducible k-points) to 2.2 min (252 irreducible k-points) on 4 vCPUs (AMD EPYC), summing to 5.2 min.", "Together these used 2.7 vCPU-hours."]}}